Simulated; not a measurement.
{"formula": "C12H8BrClN2O4", "space_group": "P-1", "property": "Bader charges", "method": {"name": "r²SCAN+rVV10, with Bader's analysis of the density", "program": "our DFT code", "known_error": "In our tests on over 100 crystals, our DFT code's and VASP's mean charges of an element differed by 0.01 e in the median, and by about 0.3 e at most, in perchlorates, where our DFT code's match a calculation with all the electrons."}, "notes": ["Sites are numbered by element in the order of the structure's list, and are given only where an element's atoms differ by 0.05 e or more.", "A Bader charge is not an oxidation state: in a salt it's usually smaller, and in an alloy it also counts how the atoms share the space.", "Our own script averages the atoms' charges, and gives any maximum of the density on a bond between two like atoms of a non-metal or metalloid to those atoms.", "The remaining notes are on the crystal's structure and ground state.", "In a crystal of molecules, the gap in r²SCAN+rVV10 was typically 35 to 45% narrower than by G₀W₀ in our tests."], "values": {"mean_charges_e": {"C": 0.26, "H": 0.18, "O": -0.86, "N": -0.47, "Br": -0.04, "Cl": -0.2}, "charges_of_unlike_sites_e": {"C1": 0.51, "C2": -0.02, "C3": 0.54, "C4": -0.02, "C5": 1.71, "C6": 0.03, "C7": 0.02, "C8": 0.01, "C9": 0.02, "C10": 0.09, "C11": 0.22, "C12": 0.06, "H1": 0.12, "H2": 0.1, "H3": 0.64, "H4": 0.11, "H5": 0.11, "H6": 0.11, "H7": 0.13, "H8": 0.14, "O1": -1.23, "O2": -1.23, "O3": -0.49, "O4": -0.48, "N1": -1.33, "N2": 0.38}, "mean_basin_volumes_Å3": {"C": 9.6, "H": 5.3, "O": 17.0, "N": 10.6, "Br": 35.0, "Cl": 29.5}}, "structure": {"cell": {"a": 8.052, "b": 8.915, "c": 9.118, "alpha": 87.79, "beta": 76.64, "gamma": 81.17}, "sites": [["C", "2i", 0.0252, 0.1905, 0.0756], ["C", "2i", 0.0562, 0.7749, 0.042], ["C", "2i", 0.1094, 0.5895, 0.8023], ["C", "2i", 0.1703, 0.64, 0.0355], ["C", "2i", 0.1831, 0.0271, 0.4033], ["C", "2i", 0.1987, 0.5437, 0.9135], ["C", "2i", 0.2808, 0.9535, 0.5145], ["C", "2i", 0.2799, 0.0341, 0.6431], ["C", "2i", 0.3611, 0.9702, 0.7539], ["C", "2i", 0.369, 0.8044, 0.4973], ["C", "2i", 0.443, 0.8214, 0.7337], ["C", "2i", 0.4492, 0.7372, 0.6076], ["H", "2i", 0.033, 0.8507, 0.1369], ["H", "2i", 0.1142, 0.0867, 0.0792], ["H", "2i", 0.098, 0.2201, 0.3247], ["H", "2i", 0.2134, 0.1495, 0.655], ["H", "2i", 0.2356, 0.6086, 0.1257], ["H", "2i", 0.2856, 0.4374, 0.9057], ["H", "2i", 0.3634, 0.0334, 0.8522], ["H", "2i", 0.4817, 0.3772, 0.4054], ["O", "2i", 0.1195, 0.9551, 0.3255], ["O", "2i", 0.1702, 0.1768, 0.4008], ["O", "2i", 0.407, 0.3842, 0.1674], ["O", "2i", 0.4572, 0.1702, 0.0493], ["N", "2i", 0.0016, 0.7177, 0.8053], ["N", "2i", 0.4672, 0.2494, 0.1528], ["Br", "2i", 0.1361, 0.4631, 0.6334], ["Cl", "2i", 0.3939, 0.6995, 0.3365]], "relaxed_in": "r²SCAN+rVV10", "starting_structure": "a measured one from the Crystallography Open Database"}, "ground_state": {"method": "r²SCAN+rVV10", "program": "our DFT code", "energy_above_hull_meV_per_atom": 399, "magnetic_order": "none"}, "run_times": {"this_property": ["Our DFT code, r²SCAN+rVV10 single point with Bader charges (56 atoms, 72 k-points): 41 s on 16 vCPUs (AMD EPYC)."]}}